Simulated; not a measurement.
{"series": "A film of tetragonal (P4mm) PbTiO₃ (001), 11 cation planes thick, at the polar bulk's lattice, between O-ended IrO₂(110) electrodes", "what_changes": "the film's endings", "about": "These values are gathered from the members' own records, and the series may have further members that aren't given here. A pair of members is compared in the methods that have both. The methods disagree on it if two put it in opposite orders, each by more than any stated margin, and it's otherwise too close to tell if one is within that margin. Signs are counted likewise. A percentage is null where the mean size is within the margin. Agreement between methods doesn't show that they're right.", "quantities": [{"quantity": "the electron barrier at the top electrode, with the polarisation pointing towards it, with HSE06's band edges, in eV", "methods_and_checks": ["Each is a shorted, periodic stack at 0 K, relaxed in r²SCAN+rVV10 in VASP from one domain, with interfaces that the learned potential PET-MAD proposed. The other methods are single points on that structure. The electrodes are strained onto the film, by amounts and in cells that can differ between members. An alloy is one ordered arrangement. A stack with an electrode of pure Fe, Co or Ni has collinear spin, and any other has no spin, even if it's magnetic. A barrier is the distance from the Fermi level to the film's band edge, extrapolated to its outermost cations along the straight line of the electrostatic potential at its middle's atoms, whose slope is the field. In a polar (001) fluorite that line is fitted with a tail from each face, which falls to 31% a plane, so its field is the one that the middle would have without the faces' distortions. The values with HSE06's edges are r²SCAN+rVV10's, moved by HSE06's shift of the edge in the film's bulk, so for one bulk their changes are r²SCAN+rVV10's own. These ideal interfaces miss our marks against measured ones, which are rough, oxidised and full of defects. Our 52 barriers with HSE06's edges are a mean of 0.6 eV (28%) off, counting three that we couldn't calculate as wholly wrong, and their changes between electrodes 0.47 eV (94%), with 71% of signs right. In GaN the Fermi level always came out too near the valence band, by up to 1.2 eV. In our own tests, HSE06 in the whole stack differed from its edges alone by a mean of 0.15 eV, and by up to 0.7 (25%). An electrode twice as thick moved two stacks' barriers by up to 0.07 eV (3%), and Quantum ESPRESSO matched VASP's PBEsol barriers to a mean of 0.01 eV (under 1%). Faces of nearly the same energy can have very different barriers, and the search can miss a lower one. Between HfO₂, Hf₀.₅Zr₀.₅O₂ and ZrO₂ on one electrode, beyond the usual shift between those films, 30% of the barriers differed by over 0.25 eV (14% of their mean), and the worst by 2.5 eV, which can reverse the change on switching. So such a difference may come from the face that was found, and not from the film or electrode."], "members": [{"member": "ending in PbO", "HSE06's edges on r²SCAN+rVV10's line-up": 1.49}, {"member": "ending in TiO₂", "note": "The film is reconstructed at both faces, which can move a barrier by several tenths of an eV. It has doubts on a distorted electrode and carriers that may spill into the film in r²SCAN+rVV10.", "HSE06's edges on r²SCAN+rVV10's line-up": 1.85}]}, {"quantity": "the electron barrier at the top electrode, with the polarisation pointing towards it, in eV", "methods_and_checks": ["Each is a shorted, periodic stack at 0 K, relaxed in r²SCAN+rVV10 in VASP from one domain, with interfaces that the learned potential PET-MAD proposed. The other methods are single points on that structure. The electrodes are strained onto the film, by amounts and in cells that can differ between members. An alloy is one ordered arrangement. A stack with an electrode of pure Fe, Co or Ni has collinear spin, and any other has no spin, even if it's magnetic. A barrier is the distance from the Fermi level to the film's band edge, extrapolated to its outermost cations along the straight line of the electrostatic potential at its middle's atoms, whose slope is the field. In a polar (001) fluorite that line is fitted with a tail from each face, which falls to 31% a plane, so its field is the one that the middle would have without the faces' distortions. These ideal interfaces miss our marks against measured ones, which are rough, oxidised and full of defects. Our 52 barriers with HSE06's edges are a mean of 0.6 eV (28%) off, counting three that we couldn't calculate as wholly wrong, and their changes between electrodes 0.47 eV (94%), with 71% of signs right. In GaN the Fermi level always came out too near the valence band, by up to 1.2 eV. In our own tests, HSE06 in the whole stack differed from its edges alone by a mean of 0.15 eV, and by up to 0.7 (25%). An electrode twice as thick moved two stacks' barriers by up to 0.07 eV (3%), and Quantum ESPRESSO matched VASP's PBEsol barriers to a mean of 0.01 eV (under 1%). Faces of nearly the same energy can have very different barriers, and the search can miss a lower one. Between HfO₂, Hf₀.₅Zr₀.₅O₂ and ZrO₂ on one electrode, beyond the usual shift between those films, 30% of the barriers differed by over 0.25 eV (14% of their mean), and the worst by 2.5 eV, which can reverse the change on switching. So such a difference may come from the face that was found, and not from the film or electrode."], "members": [{"member": "ending in PbO", "r²SCAN+rVV10": 0.96, "PBEsol": 0.74, "LDA": 0.69, "RPBE": 0.77, "TASK": 1.17}, {"member": "ending in TiO₂", "note": "The film is reconstructed at both faces, which can move a barrier by several tenths of an eV. It has doubts on a distorted electrode and carriers that may spill into the film in r²SCAN+rVV10.", "r²SCAN+rVV10": 1.33, "PBEsol": 0.98, "LDA": 0.93, "RPBE": 1.03, "TASK": 1.57}], "agreement": {"margin": 0.05, "all methods": {"on_each_member's_sign": {"agree": 2, "disagree": 0}, "on_each_pair's_order": {"agree": 1, "disagree": 0}}, "PBEsol against r²SCAN+rVV10": {"on_each_member's_sign": {"agree": 2, "disagree": 0}, "on_each_pair's_order": {"agree": 1, "disagree": 0}, "mean_difference": -0.285, "mean_absolute_difference_as_percent_of_the_mean_size": 24.9, "mean_absolute_difference_in_changes_between_members_as_percent_of_their_mean_size": 35.1}, "LDA against r²SCAN+rVV10": {"on_each_member's_sign": {"agree": 2, "disagree": 0}, "on_each_pair's_order": {"agree": 1, "disagree": 0}, "mean_difference": -0.335, "mean_absolute_difference_as_percent_of_the_mean_size": 29.3, "mean_absolute_difference_in_changes_between_members_as_percent_of_their_mean_size": 35.1}, "RPBE against r²SCAN+rVV10": {"on_each_member's_sign": {"agree": 2, "disagree": 0}, "on_each_pair's_order": {"agree": 1, "disagree": 0}, "mean_difference": -0.245, "mean_absolute_difference_as_percent_of_the_mean_size": 21.4, "mean_absolute_difference_in_changes_between_members_as_percent_of_their_mean_size": 29.7}, "TASK against r²SCAN+rVV10": {"on_each_member's_sign": {"agree": 2, "disagree": 0}, "on_each_pair's_order": {"agree": 1, "disagree": 0}, "mean_difference": 0.225, "mean_absolute_difference_as_percent_of_the_mean_size": 19.7, "mean_absolute_difference_in_changes_between_members_as_percent_of_their_mean_size": 8.1}}}, {"quantity": "the electron barrier at the top electrode, with the polarisation pointing away from it, with HSE06's band edges, in eV", "methods_and_checks": ["Each is a shorted, periodic stack at 0 K, relaxed in r²SCAN+rVV10 in VASP from one domain, with interfaces that the learned potential PET-MAD proposed. The other methods are single points on that structure. The electrodes are strained onto the film, by amounts and in cells that can differ between members. An alloy is one ordered arrangement. A stack with an electrode of pure Fe, Co or Ni has collinear spin, and any other has no spin, even if it's magnetic. A barrier is the distance from the Fermi level to the film's band edge, extrapolated to its outermost cations along the straight line of the electrostatic potential at its middle's atoms, whose slope is the field. In a polar (001) fluorite that line is fitted with a tail from each face, which falls to 31% a plane, so its field is the one that the middle would have without the faces' distortions. The values with HSE06's edges are r²SCAN+rVV10's, moved by HSE06's shift of the edge in the film's bulk, so for one bulk their changes are r²SCAN+rVV10's own. These ideal interfaces miss our marks against measured ones, which are rough, oxidised and full of defects. Our 52 barriers with HSE06's edges are a mean of 0.6 eV (28%) off, counting three that we couldn't calculate as wholly wrong, and their changes between electrodes 0.47 eV (94%), with 71% of signs right. In GaN the Fermi level always came out too near the valence band, by up to 1.2 eV. In our own tests, HSE06 in the whole stack differed from its edges alone by a mean of 0.15 eV, and by up to 0.7 (25%). An electrode twice as thick moved two stacks' barriers by up to 0.07 eV (3%), and Quantum ESPRESSO matched VASP's PBEsol barriers to a mean of 0.01 eV (under 1%). Faces of nearly the same energy can have very different barriers, and the search can miss a lower one. Between HfO₂, Hf₀.₅Zr₀.₅O₂ and ZrO₂ on one electrode, beyond the usual shift between those films, 30% of the barriers differed by over 0.25 eV (14% of their mean), and the worst by 2.5 eV, which can reverse the change on switching. So such a difference may come from the face that was found, and not from the film or electrode."], "members": [{"member": "ending in PbO", "HSE06's edges on r²SCAN+rVV10's line-up": 1.87}, {"member": "ending in TiO₂", "note": "The film is reconstructed at both faces, which can move a barrier by several tenths of an eV. It has doubts on a distorted electrode and carriers that may spill into the film in r²SCAN+rVV10.", "HSE06's edges on r²SCAN+rVV10's line-up": 2.31}]}, {"quantity": "the electron barrier at the top electrode, with the polarisation pointing away from it, in eV", "methods_and_checks": ["Each is a shorted, periodic stack at 0 K, relaxed in r²SCAN+rVV10 in VASP from one domain, with interfaces that the learned potential PET-MAD proposed. The other methods are single points on that structure. The electrodes are strained onto the film, by amounts and in cells that can differ between members. An alloy is one ordered arrangement. A stack with an electrode of pure Fe, Co or Ni has collinear spin, and any other has no spin, even if it's magnetic. A barrier is the distance from the Fermi level to the film's band edge, extrapolated to its outermost cations along the straight line of the electrostatic potential at its middle's atoms, whose slope is the field. In a polar (001) fluorite that line is fitted with a tail from each face, which falls to 31% a plane, so its field is the one that the middle would have without the faces' distortions. These ideal interfaces miss our marks against measured ones, which are rough, oxidised and full of defects. Our 52 barriers with HSE06's edges are a mean of 0.6 eV (28%) off, counting three that we couldn't calculate as wholly wrong, and their changes between electrodes 0.47 eV (94%), with 71% of signs right. In GaN the Fermi level always came out too near the valence band, by up to 1.2 eV. In our own tests, HSE06 in the whole stack differed from its edges alone by a mean of 0.15 eV, and by up to 0.7 (25%). An electrode twice as thick moved two stacks' barriers by up to 0.07 eV (3%), and Quantum ESPRESSO matched VASP's PBEsol barriers to a mean of 0.01 eV (under 1%). Faces of nearly the same energy can have very different barriers, and the search can miss a lower one. Between HfO₂, Hf₀.₅Zr₀.₅O₂ and ZrO₂ on one electrode, beyond the usual shift between those films, 30% of the barriers differed by over 0.25 eV (14% of their mean), and the worst by 2.5 eV, which can reverse the change on switching. So such a difference may come from the face that was found, and not from the film or electrode."], "members": [{"member": "ending in PbO", "r²SCAN+rVV10": 1.35, "PBEsol": 1.08, "LDA": 1.03, "RPBE": 1.14, "TASK": 1.69}, {"member": "ending in TiO₂", "note": "The film is reconstructed at both faces, which can move a barrier by several tenths of an eV. It has doubts on a distorted electrode and carriers that may spill into the film in r²SCAN+rVV10.", "r²SCAN+rVV10": 1.79, "PBEsol": 1.42, "LDA": 1.37, "RPBE": 1.5, "TASK": 2.14}], "agreement": {"margin": 0.05, "all methods": {"on_each_member's_sign": {"agree": 2, "disagree": 0}, "on_each_pair's_order": {"agree": 1, "disagree": 0}}, "PBEsol against r²SCAN+rVV10": {"on_each_member's_sign": {"agree": 2, "disagree": 0}, "on_each_pair's_order": {"agree": 1, "disagree": 0}, "mean_difference": -0.32, "mean_absolute_difference_as_percent_of_the_mean_size": 20.4, "mean_absolute_difference_in_changes_between_members_as_percent_of_their_mean_size": 22.7}, "LDA against r²SCAN+rVV10": {"on_each_member's_sign": {"agree": 2, "disagree": 0}, "on_each_pair's_order": {"agree": 1, "disagree": 0}, "mean_difference": -0.37, "mean_absolute_difference_as_percent_of_the_mean_size": 23.6, "mean_absolute_difference_in_changes_between_members_as_percent_of_their_mean_size": 22.7}, "RPBE against r²SCAN+rVV10": {"on_each_member's_sign": {"agree": 2, "disagree": 0}, "on_each_pair's_order": {"agree": 1, "disagree": 0}, "mean_difference": -0.25, "mean_absolute_difference_as_percent_of_the_mean_size": 15.9, "mean_absolute_difference_in_changes_between_members_as_percent_of_their_mean_size": 18.2}, "TASK against r²SCAN+rVV10": {"on_each_member's_sign": {"agree": 2, "disagree": 0}, "on_each_pair's_order": {"agree": 1, "disagree": 0}, "mean_difference": 0.345, "mean_absolute_difference_as_percent_of_the_mean_size": 22.0, "mean_absolute_difference_in_changes_between_members_as_percent_of_their_mean_size": 2.3}}}, {"quantity": "the upward polarisation in the film's middle, as a share of the bulk's at the same strain, after relaxing from the upward state", "methods_and_checks": ["Each is a shorted, periodic stack at 0 K, relaxed in r²SCAN+rVV10 in VASP from one domain, with interfaces that the learned potential PET-MAD proposed. The other methods are single points on that structure. The electrodes are strained onto the film, by amounts and in cells that can differ between members. An alloy is one ordered arrangement. A stack with an electrode of pure Fe, Co or Ni has collinear spin, and any other has no spin, even if it's magnetic. The barriers' changes on switching also miss our mark. Eight are a mean of 0.7 eV (130%) from measured ones, which is worse than guessing no change. SrRuO₃'s screening length on BaTiO₃ is 2.1 and 3.4 times two measured ones. An electrode twice as thick moved two stacks' changes by 0.05 eV (14 and 10%). Faces of nearly the same energy can have very different barriers, and the search can miss a lower one. Between HfO₂, Hf₀.₅Zr₀.₅O₂ and ZrO₂ on one electrode, beyond the usual shift between those films, 30% of the barriers differed by over 0.25 eV (14% of their mean), and the worst by 2.5 eV, which can reverse the change on switching. So such a difference may come from the face that was found, and not from the film or electrode."], "members": [{"member": "ending in PbO", "r²SCAN+rVV10": 0.93}, {"member": "ending in TiO₂", "note": "The film is reconstructed at both faces, which can move a barrier by several tenths of an eV. It has doubts on a distorted electrode and carriers that may spill into the film in r²SCAN+rVV10.", "r²SCAN+rVV10": 0.87}]}, {"quantity": "the top electrode's electron barrier with the polarisation pointing away from it, less that with it pointing towards it, in eV", "methods_and_checks": ["Each is a shorted, periodic stack at 0 K, relaxed in r²SCAN+rVV10 in VASP from one domain, with interfaces that the learned potential PET-MAD proposed. The other methods are single points on that structure. The electrodes are strained onto the film, by amounts and in cells that can differ between members. An alloy is one ordered arrangement. A stack with an electrode of pure Fe, Co or Ni has collinear spin, and any other has no spin, even if it's magnetic. A barrier is the distance from the Fermi level to the film's band edge, extrapolated to its outermost cations along the straight line of the electrostatic potential at its middle's atoms, whose slope is the field. In a polar (001) fluorite that line is fitted with a tail from each face, which falls to 31% a plane, so its field is the one that the middle would have without the faces' distortions. A cubic electrode on a perovskite starts from one registry in both polarities, and otherwise each polarity has its own lowest interfaces. A change in their bonding can outweigh the imperfect screening, and reverse the sign. The barriers' changes on switching also miss our mark. Eight are a mean of 0.7 eV (130%) from measured ones, which is worse than guessing no change. SrRuO₃'s screening length on BaTiO₃ is 2.1 and 3.4 times two measured ones. An electrode twice as thick moved two stacks' changes by 0.05 eV (14 and 10%). Faces of nearly the same energy can have very different barriers, and the search can miss a lower one. Between HfO₂, Hf₀.₅Zr₀.₅O₂ and ZrO₂ on one electrode, beyond the usual shift between those films, 30% of the barriers differed by over 0.25 eV (14% of their mean), and the worst by 2.5 eV, which can reverse the change on switching. So such a difference may come from the face that was found, and not from the film or electrode."], "members": [{"member": "ending in PbO", "r²SCAN+rVV10": 0.38, "PBEsol": 0.34, "LDA": 0.34, "RPBE": 0.37, "TASK": 0.53}, {"member": "ending in TiO₂", "note": "The film is reconstructed at both faces, which can move a barrier by several tenths of an eV. It has doubts on a distorted electrode and carriers that may spill into the film in r²SCAN+rVV10.", "r²SCAN+rVV10": 0.46, "PBEsol": 0.44, "LDA": 0.44, "RPBE": 0.48, "TASK": 0.58}], "agreement": {"margin": 0.05, "all methods": {"on_each_member's_sign": {"agree": 2, "disagree": 0}, "on_each_pair's_order": {"agree": 0, "disagree": 0, "too_close_to_tell": 1}}, "PBEsol against r²SCAN+rVV10": {"on_each_member's_sign": {"agree": 2, "disagree": 0}, "on_each_pair's_order": {"agree": 1, "disagree": 0}, "mean_difference": -0.03, "mean_absolute_difference_as_percent_of_the_mean_size": 7.1, "mean_absolute_difference_in_changes_between_members_as_percent_of_their_mean_size": 25.0}, "LDA against r²SCAN+rVV10": {"on_each_member's_sign": {"agree": 2, "disagree": 0}, "on_each_pair's_order": {"agree": 1, "disagree": 0}, "mean_difference": -0.03, "mean_absolute_difference_as_percent_of_the_mean_size": 7.1, "mean_absolute_difference_in_changes_between_members_as_percent_of_their_mean_size": 25.0}, "RPBE against r²SCAN+rVV10": {"on_each_member's_sign": {"agree": 2, "disagree": 0}, "on_each_pair's_order": {"agree": 1, "disagree": 0}, "mean_difference": 0.005, "mean_absolute_difference_as_percent_of_the_mean_size": 3.6, "mean_absolute_difference_in_changes_between_members_as_percent_of_their_mean_size": 37.5}, "TASK against r²SCAN+rVV10": {"on_each_member's_sign": {"agree": 2, "disagree": 0}, "on_each_pair's_order": {"agree": 0, "disagree": 0, "too_close_to_tell": 1}, "mean_difference": 0.135, "mean_absolute_difference_as_percent_of_the_mean_size": 32.1, "mean_absolute_difference_in_changes_between_members_as_percent_of_their_mean_size": 37.5}}}, {"quantity": "the top electrode's effective screening length, in Å", "methods_and_checks": ["Each is a shorted, periodic stack at 0 K, relaxed in r²SCAN+rVV10 in VASP from one domain, with interfaces that the learned potential PET-MAD proposed. The other methods are single points on that structure. The electrodes are strained onto the film, by amounts and in cells that can differ between members. An alloy is one ordered arrangement. A stack with an electrode of pure Fe, Co or Ni has collinear spin, and any other has no spin, even if it's magnetic. A barrier is the distance from the Fermi level to the film's band edge, extrapolated to its outermost cations along the straight line of the electrostatic potential at its middle's atoms, whose slope is the field. In a polar (001) fluorite that line is fitted with a tail from each face, which falls to 31% a plane, so its field is the one that the middle would have without the faces' distortions. The effective screening length is ε₀ times the barrier's change on switching, over the displacement field's. A cubic electrode on a perovskite starts from one registry in both polarities, and otherwise each polarity has its own lowest interfaces. A change in their bonding can outweigh the imperfect screening, and reverse the sign. The barriers' changes on switching also miss our mark. Eight are a mean of 0.7 eV (130%) from measured ones, which is worse than guessing no change. SrRuO₃'s screening length on BaTiO₃ is 2.1 and 3.4 times two measured ones. An electrode twice as thick moved two stacks' changes by 0.05 eV (14 and 10%). Faces of nearly the same energy can have very different barriers, and the search can miss a lower one. Between HfO₂, Hf₀.₅Zr₀.₅O₂ and ZrO₂ on one electrode, beyond the usual shift between those films, 30% of the barriers differed by over 0.25 eV (14% of their mean), and the worst by 2.5 eV, which can reverse the change on switching. So such a difference may come from the face that was found, and not from the film or electrode."], "members": [{"member": "ending in PbO", "r²SCAN+rVV10": 0.02}, {"member": "ending in TiO₂", "note": "The film is reconstructed at both faces, which can move a barrier by several tenths of an eV. It has doubts on a distorted electrode and carriers that may spill into the film in r²SCAN+rVV10.", "r²SCAN+rVV10": 0.026}]}, {"quantity": "the field along the polarisation, in MV/cm", "methods_and_checks": ["Each is a shorted, periodic stack at 0 K, relaxed in r²SCAN+rVV10 in VASP from one domain, with interfaces that the learned potential PET-MAD proposed. The other methods are single points on that structure. The electrodes are strained onto the film, by amounts and in cells that can differ between members. An alloy is one ordered arrangement. A stack with an electrode of pure Fe, Co or Ni has collinear spin, and any other has no spin, even if it's magnetic. A barrier is the distance from the Fermi level to the film's band edge, extrapolated to its outermost cations along the straight line of the electrostatic potential at its middle's atoms, whose slope is the field. In a polar (001) fluorite that line is fitted with a tail from each face, which falls to 31% a plane, so its field is the one that the middle would have without the faces' distortions. A cubic electrode on a perovskite starts from one registry in both polarities, and otherwise each polarity has its own lowest interfaces. A change in their bonding can outweigh the imperfect screening, and reverse the sign. The barriers' changes on switching also miss our mark. Eight are a mean of 0.7 eV (130%) from measured ones, which is worse than guessing no change. SrRuO₃'s screening length on BaTiO₃ is 2.1 and 3.4 times two measured ones. An electrode twice as thick moved two stacks' changes by 0.05 eV (14 and 10%). Faces of nearly the same energy can have very different barriers, and the search can miss a lower one. Between HfO₂, Hf₀.₅Zr₀.₅O₂ and ZrO₂ on one electrode, beyond the usual shift between those films, 30% of the barriers differed by over 0.25 eV (14% of their mean), and the worst by 2.5 eV, which can reverse the change on switching. So such a difference may come from the face that was found, and not from the film or electrode."], "members": [{"member": "ending in PbO", "r²SCAN+rVV10": -1.82, "PBEsol": -1.59, "LDA": -1.6, "RPBE": -1.76, "TASK": -2.49}, {"member": "ending in TiO₂", "note": "The film is reconstructed at both faces, which can move a barrier by several tenths of an eV. It has doubts on a distorted electrode and carriers that may spill into the film in r²SCAN+rVV10.", "r²SCAN+rVV10": -2.13, "PBEsol": -2.03, "LDA": -2.01, "RPBE": -2.18, "TASK": -2.64}], "agreement": {"margin": 0.3, "all methods": {"on_each_member's_sign": {"agree": 2, "disagree": 0}, "on_each_pair's_order": {"agree": 0, "disagree": 0, "too_close_to_tell": 1}}, "PBEsol against r²SCAN+rVV10": {"on_each_member's_sign": {"agree": 2, "disagree": 0}, "on_each_pair's_order": {"agree": 1, "disagree": 0}, "mean_difference": 0.165, "mean_absolute_difference_as_percent_of_the_mean_size": 8.4, "mean_absolute_difference_in_changes_between_members_as_percent_of_their_mean_size": 41.9}, "LDA against r²SCAN+rVV10": {"on_each_member's_sign": {"agree": 2, "disagree": 0}, "on_each_pair's_order": {"agree": 1, "disagree": 0}, "mean_difference": 0.17, "mean_absolute_difference_as_percent_of_the_mean_size": 8.6, "mean_absolute_difference_in_changes_between_members_as_percent_of_their_mean_size": 32.3}, "RPBE against r²SCAN+rVV10": {"on_each_member's_sign": {"agree": 2, "disagree": 0}, "on_each_pair's_order": {"agree": 1, "disagree": 0}, "mean_difference": 0.005, "mean_absolute_difference_as_percent_of_the_mean_size": 2.8, "mean_absolute_difference_in_changes_between_members_as_percent_of_their_mean_size": 35.5}, "TASK against r²SCAN+rVV10": {"on_each_member's_sign": {"agree": 2, "disagree": 0}, "on_each_pair's_order": {"agree": 0, "disagree": 0, "too_close_to_tell": 1}, "mean_difference": -0.59, "mean_absolute_difference_as_percent_of_the_mean_size": 29.9, "mean_absolute_difference_in_changes_between_members_as_percent_of_their_mean_size": 51.6}}}]}